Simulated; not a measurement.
{"formula": "SrRh2Sb", "space_group": "R-3m", "property": "Bader charges", "method": {"name": "r²SCAN, with Bader's analysis of the density", "program": "our DFT code", "known_error": "In our tests on over 100 crystals, our DFT code's and VASP's mean charges of an element differed by 0.01 e in the median, and by about 0.3 e at most, in perchlorates, where our DFT code's match a calculation with all the electrons."}, "notes": ["A Bader charge is not an oxidation state: in a salt it's usually smaller, and in an alloy it also counts how the atoms share the space.", "Our own script averages the atoms' charges, and gives any maximum of the density on a bond between two like atoms of a non-metal or metalloid to those atoms.", "Electrons between the atoms, as in an electride, count as an atom's unless the density has a maximum there.", "The values leave out spin–orbit coupling."], "structure": {"cell": {"a": 4.497, "c": 15.854}, "sites": [["Sr", "3a", 0, 0, 0], ["Rh", "6c", 0, 0, 0.1954], ["Sb", "3b", 0, 0, 0.5]], "relaxed_in": "r²SCAN", "starting_structure": "a calculated one from the Alexandria database"}, "values": {"mean_charges_e": {"Sr": 1.41, "Rh": -0.7, "Sb": -0.01}, "mean_basin_volumes_Å3": {"Sr": 20.1, "Rh": 23.2, "Sb": 26.1}}, "ground_state": {"method": "r²SCAN", "program": "our DFT code", "energy_above_hull_meV_per_atom": 53, "magnetic_order": "none"}, "run_times": {"this_property": ["Our DFT code, r²SCAN single point with Bader charges (4 atoms, 2,560 k-points): 33 s on 4 vCPUs (Intel Xeon)."]}}